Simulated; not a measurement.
{"formula": "YFeCuGe2", "space_group": "I-4m2", "property": "relaxed structure and formation energy", "method": {"name": "r²SCAN", "program": "dft", "known_error": "On magnetic metals in our tests, it missed measured formation enthalpies by 0.08 eV per atom and volumes by 2% on average. Its competing phases and elements may have used any of our builds. Put on one zero, their energies agreed within 0.13 meV per atom in nine of ten, but about one magnetic run in fifty ended in another state."}, "notes": ["A learned potential took the relaxation's first steps, and DFT finished it. No distortion of lower symmetry was looked for, except any that an order of spins or orbitals brings, so the crystal may be unstable against one.", "The hull is built from a list of measured and predicted phases of these elements, in the same method. Most of those were relaxed by a learned potential and then loosely by DFT, which in a few left the potential's cell as it was.", "In our tests the cohesive energies of 22 transition metals missed by 0.4 eV per atom on average, and a compound carries its elements' errors in proportion.", "The states at the Fermi level are averaged over about 0.1 eV.", "The formation energy is relative to hcp Y (ferromagnetic in r²SCAN, unlike the real metal; the moments lower that metal by about 40 meV per Y atom), ferromagnetic bcc Fe, fcc Cu and diamond Ge.", "Our list of phases has no other structure of this formula, so none was compared.", "r²SCAN puts the magnetic metals Cr, Fe and Co too low in energy beside many of their compounds, so one that has been made can seem unstable, most of all where that element is among its competing phases. In our tests, the formation energies of CoSb, Co₂P, Zr₂Co, HfCo₂, FeGe, FeSi and Cr₃Si lay about 0.1 to 0.2 eV per atom above measured ones, but those of Pt's alloys with Cr or Fe (CrPt₃, FePt, FePt₃ and Fe₃Pt) lay about as far below.", "r²SCAN can give a metal moments that are too large, or that the real one lacks, and can choose the wrong order."], "caution": "Some of these results are doubtful; see the notes after them.", "values": {"formation_energy_eV_per_atom": -0.48, "energy_above_hull_meV_per_atom": 32, "cohesive_energy_eV_per_atom": 4.57, "band_gap_eV": 0.0, "states_at_fermi_level_per_eV_per_atom": 0.45, "unenhanced_sommerfeld_coefficient_mJ_per_K2_per_mol_of_atoms": 1.06, "density_g_per_cm3": 6.99, "volume_Å3_per_atom": 16.79, "magnetic_order": "antiferromagnetic", "kind_of_order_is_decided_in_this_method": true, "net_moment_μB_per_formula_unit": 0.0, "dimensions_of_bonding": 3, "is_polar": false, "nearest_neighbours_Å": {"Cu–Ge": 2.4, "Fe–Ge": 2.4, "Y–Ge": 3.14}, "neighbours": {"Y": "8 Ge at 3.14 Å, 4 Fe at 3.25 Å and 4 Cu at 3.25 Å", "Fe": "4 Ge at 2.40 Å, 4 Cu at 2.87 Å and 4 Y at 3.25 Å", "Cu": "4 Ge at 2.40 Å, 4 Fe at 2.87 Å and 4 Y at 3.25 Å", "Ge": "2 Fe at 2.40 Å, 2 Cu at 2.40 Å, 1 Ge at 2.52 Å and 4 Y at 3.14 Å"}, "lowest_mixture_of_other_formulas": [{"formula": "YCu2Ge2", "space_group": "I4/mmm", "share_of_atoms": 0.5, "formation_energy_eV_per_atom": -0.552, "structure_is_from": "the Materials Project"}, {"formula": "YFe2Ge2", "space_group": "I4/mmm", "share_of_atoms": 0.5, "formation_energy_eV_per_atom": -0.473, "structure_is_from": "the Materials Project"}], "energy_above_that_mixture_meV_per_atom": 32}, "structure": {"cell": {"a": 4.063, "c": 10.172}, "sites": [["Y", "2a", 0, 0, 0], ["Fe", "2c", 0, 0.5, 0.25], ["Cu", "2d", 0, 0.5, 0.75], ["Ge", "4e", 0, 0, 0.3763]], "relaxed_in": "r²SCAN", "before_relaxation": {"source": "a calculated one from the Open Quantum Materials Database", "space_group": "I-4m2", "cell": {"a": 4.045, "c": 10.267}, "sites": [["Y", "2a", 0, 0, 0], ["Fe", "2c", 0, 0.5, 0.25], ["Cu", "2d", 0, 0.5, 0.75], ["Ge", "4e", 0, 0, 0.3771]]}}, "notes_on_the_results": {"notes": ["In its magnetic order, a distortion strains the crystal by up to 0.3%, which is averaged out in the structure that is given."]}, "run_times": {"relaxation_and_ground_state": ["The learned potential PET-OMat, first guess at the structure, which DFT may not use (5 atoms): 11 s on 4 vCPUs (AMD EPYC).", "r²SCAN single point, 7 runs: from 7 s (5 atoms, 128 k-points, spin-polarised) to 34 s (10 atoms, 256 k-points, spin-polarised, light settings) on 4 vCPUs (AMD EPYC), summing to 2.1 min.", "r²SCAN single point, 3 runs (10 atoms, spin-polarised): from 16 s (288 k-points, light settings) to 27 s (560 k-points) on 16 vCPUs (AMD EPYC), summing to 67 s.", "r²SCAN relaxation (5 atoms, 512 k-points, spin-polarised, 6 steps): 19 s on 4 vCPUs (AMD EPYC).", "r²SCAN relaxation (10 atoms, 240 k-points, spin-polarised, 5 steps): 31 s on 16 vCPUs (AMD EPYC).", "r²SCAN single point with band energies (10 atoms, 560 k-points, bands at 252 k-points, spin-polarised): 63 s on 16 vCPUs (AMD EPYC).", "Together these used 53 vCPU-minutes."]}}